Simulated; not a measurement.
{"formula": "Y3Cu3Sb4", "space_group": "I-43d", "property": "point defect", "of": {"defect": "Mg on Cu's site"}, "method": {"name": "HSE06 supercell at one k-point, with the atoms held where r²SCAN left them after a search in PBEsol, and corrected for its size", "program": "VASP 6.6.1, with our DFT code for the band gap and the permittivities, and pydefect 0.10.1 for the correction"}, "notes": ["Only the nearest neighbours are listed, so longer bonds may be left out.", "A shallow level's depth isn't the hybrid's own, since the model takes its mass and permittivity from the study in r²SCAN."], "caution": "Some of these results are doubtful; see the notes after them.", "values": {"host_band_gap_eV": 0.63, "stable_charges": [1, 0], "transition_levels": [{"charges": "+1/0", "above_valence_band_eV": 0.63, "below_conduction_band_eV": 0.0, "kind": "shallow donor"}]}, "structure": {"cell": {"a": 9.569}, "sites": [["Y", "12a", 0.375, 0, 0.25], ["Cu", "12b", 0.875, 0, 0.25], ["Sb", "16c", 0.0782, 0.0782, 0.0782]], "relaxed_in": "r²SCAN", "starting_structure": "a calculated one from the Materials Project"}, "ground_state": {"method": "r²SCAN", "program": "our DFT code", "energy_above_hull_meV_per_atom": 8, "magnetic_order": "none"}, "notes_on_the_results": {"notes": ["Charges from +1 to −1 were calculated, in a supercell of 60 atoms whose images lie 9.6 Å apart. There, at one mean-value k-point, away from Γ, VASP relaxed ten defect structures with PBEsol, and then, with r²SCAN, the best at each charge that the defect held. A relaxation stops, often at its first step in the second functional, once it is predicted to gain under 4 meV more in the first or 8 meV in the second, and that gain is counted. One that runs out of steps may have up to 50 meV left. The size correction (after Kumagai and Oba) uses a static permittivity of 28, from our DFT code's perturbation theory with r²SCAN. That functional gives this crystal a direct gap of only 0.48 eV, so the permittivity is a rough one, from a coarse k-mesh that avoids the points of high symmetry.", "VASP then ran HSE06 on two of the defect's structures and on the perfect cell, with the atoms held. Those are the states that were stable in r²SCAN or might become so, and the hybrid hasn't tested any other charge. The valence-band top is the perfect cell's highest level, moved by r²SCAN's step from its k-point to the true top, and the gap of 0.6 eV is HSE06's by our DFT code. These values leave out spin–orbit coupling, which narrows the ground state's gap by 0.09 eV.", "As the Fermi level rises through the gap, the defect's charge goes from +1 to 0. (+1/0) is shallow: no deeper state of its electron was found, and a hydrogen-like model with a calculated band mass of 0.29 free-electron masses binds it by under 0.01 eV. No negative state was found to be stable in the gap.", "Counting from the valence-band top, the study from r²SCAN's energies, in the same gap, has (+1/0) shallow, under 0.01 eV from the conduction-band bottom by a hydrogen-like model.", "At a charge of +1, it has 4 Sb at 2.73 Å and 4 Y at 3.07 to 3.10 Å, where Cu had 4 Sb at 2.65 Å and 4 Y at 2.93 Å.", "In HSE06 some of the charge is in a band at a charge of 0, so that state is left out.", "At a charge of −1 the extra electrons spread widely from each of the search's usual starting structures that settled in PBEsol, whose conduction band lies too low. So four distorted starting structures were relaxed again at a k-point where that band lies 0.39 eV higher. None gave a settled structure with those electrons localised in the gap. A DX centre isn't ruled out.", "These further numbers aren't settled. A state at a charge of 0 isn't counted, since some of the charge is in a band. If it is counted, then by HSE06's own states, at +1 and 0, (+1/0) lies 0.37 eV inside the conduction band. The energy of so spread an electron depends on the cell. At its one k-point, the perfect crystal's lowest empty level lies 0.59 eV above the conduction-band bottom, and the electron gains up to 0.10 eV by exchange with itself.", "The remaining notes are on the crystal's structure and ground state.", "In r²SCAN, a gap as narrow as this crystal's is often half the real one, or less."], "on_the_method": {"known_error": "Twenty donors' levels were 0.13 eV from measured ones on average, but the eight deeper than 0.1 eV were 0.3 off and the worst 1.2."}}, "run_times": {"this_property": ["Our DFT code, r²SCAN single point (20 atoms, 3×3×3 k-mesh): 8 s on 4 vCPUs (Intel Xeon 6975P-C).", "Our DFT code, HSE06 single point with band energies (20 atoms, 32 k-points, bands at 1 k-point): 2.5 min on 16 vCPUs (AMD EPYC).", "Our DFT code, r²SCAN single point with band energies (20 atoms, 4×4×4 k-mesh, bands at 4 k-points): 22 s on 4 vCPUs (AMD EPYC).", "Our DFT code, r²SCAN DFPT permittivity and Born charges with their ground state (20 atoms, 3×3×3 k-mesh): 4.9 min on 16 vCPUs (AMD EPYC).", "Our DFT code, r²SCAN DFPT Γ-point phonons with their ground state (20 atoms, 3×3×3 k-mesh): 21 min on 16 vCPUs (AMD EPYC).", "pydefect, finite-size charge corrections, 10 runs: 2 to 3 s each on 4 vCPUs, summing to 21 s.", "Its runs, timed or not, include those on the perfect crystal, and the semilocal search for the defect's structures."]}}